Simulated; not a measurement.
{"material": "amorphous Al₅₀Sr₃₂Ti₁₈ oxide", "nominal_atomic_percent": {"Al": 20.58, "O": 58.85, "Sr": 13.17, "Ti": 7.41}, "how_its_cells_were_made": "The learned potential PET-MAD-S 1.6 cooled 6 melts of about 97 atoms (starting temperature 3400 to 4200 K) at 75 to 92 K/ps, with its pressure corrected to DFT's, to 45% of their starting temperature, and then to 300 K in a few ps. VASP, in r²SCAN+rVV10 without spin, then relaxed each glass's atoms and volume at 0 K. Springs kept the hot anions from pairing. So fast a quench leaves more disorder than a real glass has, and the composition may really crystallise or unmix.", "cell": "Number 3 of 6. One cell's values scatter about the glass's.", "atoms_in_the_cell": {"Al": 20, "O": 57, "Sr": 13, "Ti": 7}, "structure": {"method": "A learned potential's quench, last relaxed in r²SCAN+rVV10 by our DFT code.", "cubic_cell_side_angstrom": 11.017, "positions_angstrom": {"Al": [[7.38, 10.69, 5.78], [5.41, 5.83, 2.34], [9.49, 2.19, 9.35], [9.14, 6.14, 8.02], [5.34, 6.13, 10.66], [7.69, 0.4, 8.67], [3.65, 9.13, 10.26], [1.87, 5.16, 3.81], [10.48, 10.51, 10.4], [4.7, 10.34, 5.09], [7.29, 4.53, 4.16], [5.6, 5.19, 8.15], [2.41, 10.02, 7.34], [7.63, 7.61, 1.13], [8.22, 7.56, 5.53], [4.79, 0.99, 10.18], [9.41, 7.75, 10.49], [8.78, 2.28, 4.08], [6.04, 8.67, 3.66], [7.65, 3.38, 7.04]], "O": [[7.69, 6.19, 4.55], [2.5, 0.7, 3.56], [4.77, 7.8, 10.54], [9.15, 0.44, 9.71], [7.79, 8.45, 10.6], [3.37, 5.95, 4.2], [5.99, 3.67, 7.44], [4.13, 10.61, 0.07], [2.2, 3.47, 3.9], [10.96, 2.4, 8.49], [4.81, 8.56, 5.27], [1.54, 1.87, 5.95], [8.03, 10.34, 7.37], [9.9, 7.9, 4.92], [5.37, 2.01, 0.5], [9.41, 2.84, 10.97], [10.39, 2.67, 4.76], [5.3, 10.29, 3.44], [5.12, 7.41, 2.9], [1.73, 8.97, 3.35], [6.6, 6.05, 9.31], [8.15, 2.06, 8.15], [8.51, 0.64, 4.9], [5.85, 4.36, 3.17], [2.14, 2.99, 10.77], [2.13, 8.77, 0.02], [0.37, 2.08, 2.16], [10.49, 8.92, 9.8], [4.99, 6.23, 6.89], [5.78, 0.33, 6.01], [3.19, 10.66, 5.9], [7.61, 3.18, 5.28], [8.58, 1.43, 2.37], [3.58, 1.47, 9.02], [1.4, 0.14, 8.2], [2.27, 3.52, 8.11], [2.36, 7.21, 6.47], [4.3, 5.37, 1.05], [0.66, 5.8, 4.92], [6.23, 0.18, 9.53], [4.47, 4.95, 9.5], [0.15, 0.09, 4.34], [8.56, 3.93, 3.07], [6.69, 6.1, 1.05], [7.33, 8.78, 2.37], [8.11, 7.29, 7.22], [8.92, 4.5, 7.45], [10.77, 6.64, 7.27], [3.39, 9.18, 8.5], [1.71, 5.65, 10.04], [10.22, 10.61, 1.15], [1.16, 5.54, 2.26], [1.02, 9.33, 6.31], [0.64, 0.83, 10.56], [7.36, 9.04, 4.99], [9.39, 7.18, 1.19], [9.71, 6.25, 9.66]], "Sr": [[2.79, 7.3, 1.76], [0.31, 4.04, 6.69], [10.45, 0.47, 6.66], [7.22, 3.52, 1.03], [1.33, 7.64, 8.97], [9.91, 5.99, 3.25], [4.01, 2.17, 6.68], [1.94, 10.77, 1.38], [6.38, 10.75, 1.25], [9.4, 9.84, 3.32], [3.58, 3.1, 1.87], [11.01, 4.75, 0.31], [6.35, 8.41, 8.51]], "Ti": [[1.64, 1.69, 9.17], [0.48, 7.42, 5.86], [10.05, 1.48, 1.26], [1.74, 10.28, 4.52], [3.92, 6.96, 5.64], [2.76, 4.3, 9.65], [1.08, 1.99, 4.25]]}}, "density": {"method": "The volume that VASP's r²SCAN+rVV10 gave after the learned potential's quench.", "known_error": "It was 4% from the measured density (root mean square) in 45 oxide glasses and dense films.", "g_per_cm3": 3.63}, "thermal_conductivity": {"method": "Calculated by the harmonic theory of Allen and Feldman, in r²SCAN+rVV10 without spin, by our plane-wave PAW DFT code. That relaxed the cell's atoms again at its volume, to 0.003 eV/Å, and found its force constants by perturbation theory, at 500 eV and Γ. They were interpolated to 4×4×4 wavevectors, with the long-ranged forces of the Born charges. A mode's diffusivity sums its couplings to the others by the heat flux, and we gave that sum's delta function a Gaussian's standard deviation of 1.2 meV, which is four spacings of the lower half of the modes. The modes have Bose–Einstein statistics, and the structure is frozen at every temperature. Anharmonicity, the long free paths of sound waves, any electrons' heat and a film's interfaces are left out.", "known_error": "It usually reads low, and it failed its check on films. For about 55 bulk oxide glasses at room temperature, it gave a median 0.8 of the measured value, and 0.65 to 1.1 for eight in ten. About a quarter of those were measured as diffusivities, which we multiplied by our own heat capacities. For 19 oxide and nitride films the median was 0.8 too, but that range was 0.5 to 1.6, and it predicted the changes between one laboratory's films no better than assuming none. In–Zn and In–Ga–Zn oxides read 0.45 to 0.75, and no oxide of Hf or Zr could be checked. Other temperatures are nearly unchecked, and the cold values can be much lower still, as Si₃N₄'s was at 100 K.", "at_300_k_w_per_m_k": 0.866, "along_x_y_and_z_at_300_k_w_per_m_k": [0.83, 0.874, 0.893], "by_temperature_w_per_m_k": {"100 K": 0.437, "150 K": 0.604, "200 K": 0.721, "250 K": 0.805, "300 K": 0.866, "400 K": 0.944, "500 K": 0.989, "600 K": 1.02}}, "dielectric_response": {"method": "Perturbation theory in r²SCAN+rVV10 by our DFT code, on a shifted 2×2×2 mesh, with the ions' part from the harmonic modes at Γ. One soft mode can dominate that part in a cell.", "known_error": "These weren't themselves checked against measurements. In 356 oxide cells both constants were a median 2% above those of a method in VASP, whose static constant erred by about 25% against measured oxides. That one was 1.6 to 1.8 times too high for five of nine films with much La or Zr, and only 0.4 to 0.6 of the four highest measured constants, those of Nb₂O₅, SrTa₂O₆, LaLuO₃ and a bismuth borate.", "electronic_dielectric_constant": 3.11, "static_dielectric_constant": 11.2, "mean_born_charges_e": {"Al": 2.67, "O": -1.97, "Sr": 2.46, "Ti": 3.81}}, "run_times": ["r²SCAN+rVV10 relaxation, perturbation theory with a field and Allen–Feldman sums in our DFT code (97 atoms): 437 s on 16 vCPUs (AMD EPYC)."]}